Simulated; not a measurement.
{"formula": "Rb2Bi2USe6", "space_group": "C2/m", "property": "orbital make-up of the electronic states", "method": {"name": "r²SCAN+rVV10, with Löwdin's projections of the states", "program": "our DFT code", "known_error": "In our tests on 61 crystals, our DFT code and VASP agreed within 0.05 eV on a centre and 1 point on a share nine times in ten, but another choice of orbitals often changes a share by 10 to 60% of itself, and typically moves a centre by 0.1 eV, or by 0.3 for an early metal's d and 0.7 for a metal's p."}, "notes": ["Our DFT code projects the states on free atoms' orbitals, made orthogonal by Löwdin's method, and our own script averages over energy, so counts and shares are approximate.", "The remaining notes are on the crystal's structure and ground state.", "A partly filled 5f shell has several states in r²SCAN, and a calculation can end in one that is up to 0.1 eV per atom above the lowest, with another gap and another ranking of the magnetic orders.", "The ground state's moments on uranium are the spins alone, without the orbital moments that spin–orbit coupling brings. The real moments on uranium, and their order, may be quite different, or they may vanish.", "r²SCAN puts the filled 5f levels of uranium too high and the empty ones too low, so the real gap may be much wider than r²SCAN's.", "The ground state's band edges weren't searched for again with spin–orbit coupling, so its gap with that may be too wide. The ground state's two gaps alone don't show whether spin–orbit coupling has inverted the bands.", "With spin–orbit coupling a gap in r²SCAN+rVV10 is usually too narrow, unless the bands are inverted, so it needn't be nearer the real one than the gap without.", "r²SCAN+rVV10 can choose the wrong magnetic order, or give one to a crystal that really has none."], "values": {"filled_shells": null, "shares_of_the_band_edges_percent": null}, "structure": {"cell": {"a": 7.323, "b": 12.612, "c": 8.44, "beta": 107.31}, "sites": [["Rb", "4g", 0, 0.1699, 0], ["Bi", "4h", 0, 0.3308, 0.5], ["U", "2c", 0, 0, 0.5], ["Se", "4i", 0.2547, 0, 0.3032], ["Se", "8j", 0.2331, 0.1616, 0.7004]], "relaxed_in": "r²SCAN+rVV10", "starting_structure": "a calculated one from the Alexandria database"}, "ground_state": {"method": "r²SCAN+rVV10", "program": "our DFT code", "energy_above_hull_meV_per_atom": 0, "magnetic_order": "antiferromagnetic"}, "notes_on_the_results": {"notes": ["A run for this analysis departs from the ground state's: the gap between the same k-points is 0.86 eV in place of 1.02. So one of the two isn't converged, or they are in different states. For that reason its figures, which follow, don't count as the crystal's values. Filled states per atom, of the shells that this analysis covers, with their centre, and in brackets their mean energies around the 10% and the 90% mark: Rb 4p, 6.0 electrons at −11.33 eV (−11.57 to −11.21); Bi 6s, 2.0 electrons at −10.49 eV (−13.67 to −3.65); Bi 6p, 2.2 electrons at −4.24 eV (−10.67 to −2.74); U 6d, 2.3 electrons at −4.29 eV (−12.87 to −1.55); U 5f, 2.9 electrons at −0.66 eV (−1.97 to −0.10); Se 4p, 4.7 electrons at −2.36 eV (−4.11 to −1.33). Energies are from the valence-band top, and states are counted down to −12 eV, or −17 for Rb 4p, Bi 6s, Bi 6p, U 6d and Se 4p. A shell may have gaps between its marks, and a little weight in a distant band can pull either one far out. The d shell of U is wide enough to take in part of its neighbours' states, so its count can be too high. The highest energy at which Rb 4p holds most of the states is −11.11 eV, with no empty range between that and the next filled states. In reality the 5f states of U are much changed by spin–orbit coupling and by correlation, which are left out, so their figures are only a rough guide.", "A run for this analysis departs from the ground state's: the gap between the same k-points is 0.86 eV in place of 1.02. So one of the two isn't converged, or they are in different states. For that reason its figures, which follow, don't count as the crystal's values. States within 0.3 eV of the valence-band top: 87% U 5f, 10% Se 4p and 2% Bi 6p. The highest filled state itself is 74% U 5f, 24% Se 4p and 1% Bi 6s. States within 0.3 eV of the conduction-band bottom: 85% U 5f, 11% Se 4p and 2% Bi 6p. The lowest empty state itself is 78% U 5f, 16% Se 4p, 2% Bi 6p and 3% in other orbitals. The analysis covers only Bi 6s, Bi 6p, U 6d, U 5f and Se 4p, so any other shell, such as the s of Rb and U, counts among the other orbitals, however large its part. In reality the 5f states of U are much changed by spin–orbit coupling and by correlation, which are left out, so their figures are only a rough guide.", "The remaining notes are on the crystal's structure and ground state.", "The spins lie 7.3 Å or more apart and hardly couple, so they would be paramagnetic at all but the lowest temperatures."]}, "run_times": {"this_property": ["Our DFT code, r²SCAN+rVV10 single point with density of states, 2 runs (22 atoms, 280-point k-mesh for the density of states, spin-polarised): 5.6 min (60 k-points) and 5.7 min (36 k-points) on 16 vCPUs (Intel Xeon)."]}}